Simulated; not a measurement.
{"formula": "Sc4Mg3Co", "space_group": "P4/mmm", "property": "magnetic ground state among collinear orders", "method": {"name": "r²SCAN", "program": "dft", "known_error": "On metals of V to Ni other than oxides and halides in our tests, it told rightly whether a magnet has a net moment or is an antiferromagnet in 82 of 96, made strong magnets' net moments 14% too large on average, and gave moments to 13 of 22 that have no magnetic order. Its competing phases and elements may have used one too. Put on one zero, their energies agreed within 0.13 meV per atom in nine of ten, but about one magnetic run in fifty ended in another state."}, "notes": ["The moments are spins alone, and a site's is that within a sphere whose radius is about 0.4 of its atom's shortest bond.", "A label such as Sc2 counts that element's sites, in the structure's order.", "The polarisation is averaged over about 0.1 eV.", "Moments that are too large can reverse the polarisation's sign, as they do in iron.", "r²SCAN puts the magnetic metals Cr, Fe and Co too low in energy beside many of their compounds, so one that has been made can seem unstable, most of all where that element is among its competing phases.", "In our tests r²SCAN made most magnetic metals' net moments too large, a few by over half. A weak moment can be several times too large, and even a large one may not be real."], "caution": "Some of these results are doubtful; see the notes after them.", "structure": {"cell": {"a": 3.215, "c": 16.656}, "sites": [["Sc", "2g", 0, 0, 0.1361], ["Sc", "2g", 0, 0, 0.4098], ["Mg", "1c", 0.5, 0.5, 0], ["Mg", "2h", 0.5, 0.5, 0.2699], ["Co", "1d", 0.5, 0.5, 0.5]], "relaxed_in": "r²SCAN", "starting_structure": "a calculated one from the Alexandria database"}, "values": {"magnetic_order": "ferromagnetic", "kind_of_order_is_decided_in_this_method": false, "net_moment_μB_per_formula_unit": 0.94, "magnetisation_T": 0.064, "site_moments_μB": {"Sc2": -0.14, "Co": 1.43}, "spin_polarisation_at_fermi_level_percent": 32, "list_of_orders": [{"order": "spins opposed in none of the Co–Co pairs at 3.22 Å and half at 16.66 Å", "energy_meV_per_magnetic_atom": -0.3}, {"order": "spins opposed in none of the Co–Co pairs at 3.22 Å and all at 16.66 Å", "energy_meV_per_magnetic_atom": -0.2}, {"order": "parallel spins", "energy_meV_per_magnetic_atom": 0}, {"order": "spins opposed in 1/4 of the Co–Co pairs at 3.22 Å and none at 16.66 Å", "energy_meV_per_magnetic_atom": 96}, {"order": "spins opposed in all of the Co–Co pairs at 3.22 Å and none at 16.66 Å", "energy_meV_per_magnetic_atom": 202}]}, "ground_state": {"method": "r²SCAN", "program": "dft", "energy_above_hull_meV_per_atom": 13}, "notes_on_the_results": {"notes": ["By their coarse meshes of k-points, the list's energies can be several meV off.", "The magnetic order is undecided, since the lowest states are too close to rank with confidence. One of them has opposed spins and no net moment, and the values are for another.", "This is the lowest state found from ten collinear starts. The list's distances and energies, per Co, are from rougher runs with fewer k-points, on the structure relaxed from parallel spins. With the full k-points, and relaxed only where that promised a gain, the best other state lies 0.9 meV per Co higher. The list leaves out further states, from +126 up."]}}